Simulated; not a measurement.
{"formula": "CaAs2", "space_group": "Cmcm", "property": "electric field gradients and quadrupole couplings", "method": {"name": "r²SCAN", "program": "dft", "known_error": "In our tests on 74 crystals, 83 quadrupole couplings of various elements lay typically 10% from the measured ones, and within 25% four times in five, though small ones can be far off."}, "notes": ["The gradients are for atoms at rest. Vzz is the tensor's principal value of largest size. A coupling is the size of eQVzz/h, for the isotope's tabulated quadrupole moment Q (Stone, IAEA, INDC(NDS)-0833, 2021). A site's number counts its element's sites in the structure's order."], "caution": "Some of these results are doubtful; see the notes after them.", "values": {"sites": {"Ca": {"Vzz_1e21_V_per_m2": -0.71, "asymmetry": 0.02, "isotope": "43Ca", "quadrupole_coupling_size_MHz": 0.703, "highest_NQR_line_MHz": 0.151}, "As1": {"Vzz_1e21_V_per_m2": -30.9, "asymmetry": 0.2, "Vzz_axis": "along a", "isotope": "75As", "quadrupole_coupling_size_MHz": 232, "highest_NQR_line_MHz": 117}, "As2": {"Vzz_1e21_V_per_m2": -30.0, "asymmetry": 0.16, "Vzz_axis": "along b", "isotope": "75As", "quadrupole_coupling_size_MHz": 226, "highest_NQR_line_MHz": 113}}}, "structure": {"cell": {"a": 4.211, "b": 16.757, "c": 3.814}, "sites": [["Ca", "4c", 0, 0.1126, 0.25], ["As", "4c", 0, 0.4507, 0.25], ["As", "4c", 0, 0.7445, 0.25]], "relaxed_in": "r²SCAN", "starting_structure": "a guess, made by putting other elements into another crystal's structure, and relaxing or resizing it with learned potentials"}, "ground_state": {"method": "r²SCAN", "program": "dft", "energy_above_hull_meV_per_atom": 81, "magnetic_order": "none"}, "notes_on_the_results": {"notes": ["By Löwdin's projections, As1's p orbital along the axis of Vzz holds 1.52 electrons, and the two across it 1.03 each on average; As2's p orbital along the axis of Vzz holds 1.48 electrons, and the two across it 1.01 each on average. These counts move charge from anions to cations, so they compare only between sites with like neighbours, and to about 0.03 electron. In our tests such counts followed large changes of a gradient, but not always those of about 10%.", "At Ca, a coarser mesh of k-points may change the gradient by up to a quarter, or by 0.04 × 10²¹ V/m² where it is small.", "The remaining notes are on the crystal's structure and ground state.", "Another structure of this formula, one built by analogy with a form of CaSb₂, in space group P2_1/m, lies 59 meV per atom below the crystal."]}, "run_times": {"this_property": ["r²SCAN single point with electric field gradients (6 atoms, 3,060 k-points): 16 s on 16 vCPUs (Intel Xeon).", "r²SCAN single point with electric field gradients (6 atoms, 1,404 k-points): 35 s on 4 vCPUs (Intel Xeon).", "r²SCAN single point (6 atoms, 630 k-points): 27 s on 4 vCPUs (Intel Xeon).", "Together these used 8.4 vCPU-minutes."]}}